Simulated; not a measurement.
{"step": "Co(iPr-amd)* + O* → Co(CH3CH(CH2)NC(CH3)NCH(CH3)CH3)* + OH*", "abbreviations": {"iPr-amd": "N,N'-diisopropylacetamidinate, C8H17N2"}, "face": "Co(0001)", "about": "Part of a network of reactions for the thermal atomic layer deposition of Co on itself. The slab was cut from the crystal at rev-vdW-DF2's lattice (a = 2.478, c = 4.003 Å), and is 6.0 Å thick, with its lowest 50% of atoms held. It's a magnet in rev-vdW-DF2, with up to 1.7 μB on an atom, and the learned potentials that proposed its structures take no spin. In rev-vdW-DF2's tests of this slab with Cl, CO and an adatom, a finer k-mesh than the energies' moved an energy of adsorption by up to 0.02 eV (1.2%), a wider cell (where the site was the same) by 0.01 eV (0.7%), and more held layers by 0.02 eV (0.9%), where the percentages are of those energies' mean size. r²SCAN+rVV10 makes the clean slab a stronger magnet than rev-vdW-DF2 does (1.80 μB an atom against 1.67), and can stand apart on it: counted from CH₄ and H₂, it puts a C atom 0.67 eV higher, against at most 0.13 on the pure metals without spin.", "method": "Plane-wave PAW DFT in our DFT code. rev-vdW-DF2 made the structures and vibrations, from starts that learned potentials proposed, and r²SCAN+rVV10, optB88-vdW and RPBE are single points on those structures. optB88-vdW is close kin to rev-vdW-DF2, so their agreement shows little, and RPBE has no dispersion, so it binds large fragments too weakly. A star marks what is adsorbed. Each fragment is alone in its cell on a clean face, where a film that grows is crowded and rough. Energies are electronic, with no zero-point energy unless they say so. The slab is Co100, with its lowest 50 atoms held, in a cell of 1.33 nm² by 25 Å, with a dipole correction. Its k-mesh is 2×2 shifted for structures and 2×2 shifted for energies, which are extrapolated from a Gaussian smearing of 0.2 eV. Each energy had a search for lower electronic states. rev-vdW-DF2's also tested for a magnet, and the other methods have spin only where it found one. Wavenumbers are with the slab held still, so by the reduced mass the stretch of a bond to one of its atoms is too low, by up to about half where that atom is much the lighter. Reactants and products are each at their lowest found, and apart, from runs that aren't among those timed here. Atoms count as bonded within 1.22 times the sum of their covalent radii plus 0.1 Å, and hollows of different stacking aren't told apart.", "search": "The learned potential PET-MAD began 18 scans and 40 guesses with the bonds half made, and refined the lowest, which it also tried at 24 other places. Another learned potential climbed from 32 copies of the lowest tops. DFT tried 3 of the lowest paths, and a lower one may exist. Moves between sites and conformers are taken to be faster than the step. One calculator jumped between all these structures, which is the likely cause of any warning on its trajectory's energy.", "known_errors": ["Against 15 barriers of small molecules on Ru, Rh, Ir and NiAl, derived from measurements (three are those of functionals that match molecular beams, one of them RPBE), the mean absolute error was 0.41 eV (46% of the mean size) in rev-vdW-DF2, 0.50 (55%) in r²SCAN+rVV10, 0.35 (39%) in optB88-vdW and 0.16 (18%) in RPBE. On average rev-vdW-DF2 put the 7 from the gas 0.56 eV (77%) too low, the 5 splittings on the surface 0.29 eV (31%) too low and the 3 recombinations 0.28 eV (22%) too high. In rev-vdW-DF2, 29 differences between them of over 0.2 eV (0.87 on average) were 58% off, and 86% had the right sign. So rev-vdW-DF2 missed our pass mark (0.2 eV and 25%, with differences under 50% off and 85% right in sign). RPBE met it. Trends between faces are barely tested. No measured case had a halogen, a precursor or a large ligand, or was on Mo or a silicide.", "In all 26 whole reactions that were checked against tabulated enthalpies (of metal halides, carbonyls and RuO₄), all four methods put the way from the gaseous precursor to the film too far uphill, by a mean 1.6 to 1.9 eV a molecule (47% to 57% of the mean size). Their spread doesn't show this error, and how it's shared among the steps is unknown.", "A random 162 steps were searched again on PET-MAD alone, about three times as hard and from another seed. In rev-vdW-DF2 its top was over 0.1 eV lower (about 14% of a typical barrier) in 24, and that much higher in 11. Only 10 of the lower ones were converged saddles that lead to the products, and those were at most 0.5 eV lower.", "As a test of the program alone, VASP made r²SCAN+rVV10 single points on the same structures for 1099 steps of smaller fragments without spin. Its barriers differed from our DFT code's by a mean 0.004 eV (0.6% of their mean size), and by at most 0.03."], "outcome": "The top is a saddle that was converged on DFT's forces, with a negative curvature along its mode. DFT relaxations from its two sides gave the structures before and after it. Those could stop at 0.05 eV/Å, so either may be a shelf and no true minimum.", "top_above_the_reactants_eV": {"rev-vdW-DF2": 1.52, "r²SCAN+rVV10": 1.24, "optB88-vdW": 1.6, "RPBE": 1.88, "range": "0.64 eV, 41% of their mean size (0.36 eV without RPBE)"}, "reaction_energy_eV": {"rev-vdW-DF2": 0.2, "r²SCAN+rVV10": -0.09, "optB88-vdW": 0.33, "RPBE": 0.4, "range": "0.49 eV, 192% of their mean size (0.42 eV without RPBE)", "signs": "differ"}, "rates": {"about": "By transition-state theory, at kT/h over the highest in free energy of the top and the two sides, with no tunnelling, diffusion or count of equivalent paths. Where two fragments meet, a constant is per site, and is to be multiplied by both coverages. The adsorbate's atoms vibrate harmonically on a rigid slab, with imaginary modes and those under 50 cm⁻¹ raised to that, which understates the entropy of what is loosely bound.", "°C": [200, 300, 400], "forward": {"rev-vdW-DF2_zero_point_change_to_the_top_eV": -0.16, "rev-vdW-DF2_prefactor_over_the_top_at_300_°C_per_s": "1.3e+12", "log10_rate_constant_per_s": {"rev-vdW-DF2": [-2.3, 0.2, 2.0], "r²SCAN+rVV10": [0.6, 2.6, 4.1], "optB88-vdW": [-3.3, -0.5, 1.4], "RPBE": [-6.2, -3.0, -0.7], "range": [6.8, 5.6, 4.8], "range_without_RPBE": [3.9, 3.1, 2.7]}}, "backward": {"rev-vdW-DF2_zero_point_change_to_the_top_eV": -0.12, "rev-vdW-DF2_prefactor_over_the_top_at_300_°C_per_s": "3.2e+12", "log10_rate_constant_per_s": {"rev-vdW-DF2": [-0.4, 1.9, 3.5], "r²SCAN+rVV10": [-0.4, 1.8, 3.4], "optB88-vdW": [0.1, 2.3, 3.8], "RPBE": [-2.0, 0.5, 2.3], "range": [2.1, 1.8, 1.5], "range_without_RPBE": [0.5, 0.5, 0.4]}}}, "in_rev-vdW-DF2": {"apart": {"Co(iPr-amd)*": "Co to 3 Co; N to 2 Co", "O*": "O to 3 Co", "Co(CH3CH(CH2)NC(CH3)NCH(CH3)CH3)*": "Co to 3 Co; C to 3 Co; H to 1 Co; N to 2 Co", "OH*": "O to 3 Co"}, "along_the_path": {"before": {"eV_against_the_top_on_the_structures_mesh": -1.4, "parting_C10–H13_Å": 1.1, "forming_H13–O29_Å": 2.16, "bonded": "Co to 3 Co; N to 2 Co; O to 3 Co"}, "top": {"eV_against_the_top_on_the_structures_mesh": 0.0, "parting_C10–H13_Å": 1.48, "forming_H13–O29_Å": 1.17, "bonded": "Co to 3 Co; C to 1 Co; N to 2 Co; O to 2 Co"}, "after": {"eV_against_the_top_on_the_structures_mesh": -0.72, "parting_C10–H13_Å": 3.89, "forming_H13–O29_Å": 0.97, "bonded": "Co to 3 Co; C to 2 Co; N to 2 Co; O to 3 Co"}}, "at_the_top": {"bonds_to_the_slab_Å": {"Co1–Co(s)": [2.16, 2.3, 2.48], "C10–Co(s)": [2.32], "N18–Co(s)": [2.03, 2.04], "O29–Co(s)": [1.89, 1.89]}, "own_bonds_Å": {"C2–C6": 1.51, "Co1–N7": 1.97, "C6–N7": 1.31, "N7–C8": 1.48, "C8–C10": 1.54, "C8–C14": 1.53, "C6–N18": 1.41, "N18–C19": 1.51, "C19–C21": 1.53, "C19–C25": 1.53, "H13–O29": 1.17}, "bader_charge_e": -1.07, "bader_charges_e": {"Co1": 0.32, "C2": 0.01, "C6": 0.91, "N7": -1.12, "C8": 0.33, "C10": -0.3, "C14": 0.0, "N18": -1.03, "C19": 0.31, "C21": 0.01, "C25": 0.01, "O29": -1.04}, "work_function_eV": {"clean": 5.22, "with_it": 3.93}, "d_band_centre_of_the_bonded_atoms_when_clean_eV": -1.39, "moment_of_the_cell_μB": {"clean": 165.6, "with_it": 167.28}, "largest_move_of_a_slab_atom_Å": 0.21, "wavenumbers_cm-1": "1118i 72 77 81 102 113 132 140 153 163 187 196 216 223 232 241 261 265 284 299 315 349 360 385 400 418 470 514 531 560 603 654 682 761 809 854 880 889 919 930 940 973 992 1012 1045 1087 1096 1111 1130 1137 1176 1205 1217 1250 1319 1337 1339 1346 1358 1358 1371 1403 1417 1424 1431 1433 1435 1438 1449 1475 1507 2633 2875 2887 2906 2915 2920 2921 2924 2981 2983 2987 3005 3006 3012 3014 3060", "structure_Å": "Co1 0.00 0.00 1.73; C2 2.28 3.33 3.30; H3 3.31 2.98 3.18; H4 2.22 4.36 2.94; H5 2.05 3.31 4.39; C6 1.30 2.45 2.55; N7 1.31 1.14 2.66; C8 2.41 0.45 3.36; H9 2.69 1.05 4.24; C10 3.65 0.30 2.46; H11 4.01 1.30 2.17; H12 4.48 -0.13 3.05; H13 3.54 -1.05 1.85; C14 1.87 -0.89 3.87; H15 1.05 -0.73 4.58; H16 1.51 -1.52 3.04; H17 2.67 -1.45 4.38; N18 0.29 3.05 1.78; C19 -0.78 3.71 2.61; H20 -1.59 4.00 1.87; C21 -1.44 2.73 3.57; H22 -2.31 3.20 4.05; H23 -0.74 2.41 4.36; H24 -1.79 1.83 3.03; C25 -0.38 5.01 3.30; H26 0.23 4.84 4.19; H27 0.17 5.67 2.61; H28 -1.29 5.54 3.61; O29 3.51 -2.12 1.39; Co(s) -1.52 -0.25 0.02; Co(s) 1.09 -0.27 -0.12; Co(s) -0.26 1.91 0.17; Co(s) 3.52 -0.18 0.19; Co(s) 1.00 4.01 0.13; Co(s) 2.20 -2.45 0.06; Co(s) 4.80 -2.44 0.05"}}, "notes": ["Whatever has over nine atoms other than H is in a wider cell than the rest. Each energy is taken against its own cell's clean slab."], "doubts": ["Some of these results are doubtful; see the notes after them."], "notes_on_the_results": {"doubts": ["Co(CH3CH(CH2)NC(CH3)NCH(CH3)CH3)* changes the cell's moment by +1.1 μB in rev-vdW-DF2, but by +3.1 in r²SCAN+rVV10, so their magnetic states may differ.", "The top changes the cell's moment by +1.7 μB in rev-vdW-DF2, but by +4.0 in r²SCAN+rVV10, so their magnetic states may differ."]}, "run_times": ["a search for a fragment's poses with the learned potential PET-MAD (128 atoms): 1,479 s on 16 vCPUs (Intel Xeon).", "a search for a step's saddles with the learned potential PET-MAD (129 atoms): 3,470 s on 16 vCPUs (AMD EPYC).", "rev-vdW-DF2 search for a saddle and its ends in our DFT code, with the learned potential PET-MAD choosing the steps, 2 runs (129 atoms): 2,512 to 5,184 s each on 16 vCPUs (AMD EPYC, Intel Xeon).", "rev-vdW-DF2 relaxation of a slab in our DFT code (100 atoms): 225 s on 16 vCPUs (AMD EPYC).", "rev-vdW-DF2 single point on a slab in our DFT code, with a search for lower electronic states, 3 runs (100 to 129 atoms): 271 to 685 s each on 16 vCPUs (AMD EPYC, Intel Xeon).", "r²SCAN+rVV10 single point on a slab in our DFT code, with a search for lower electronic states, 2 runs (100 to 129 atoms): 686 to 836 s each on 16 vCPUs (Intel Xeon).", "optB88-vdW single point on a slab in our DFT code, with a search for lower electronic states, 2 runs (100 to 129 atoms): 289 to 432 s each on 16 vCPUs (AMD EPYC).", "RPBE single point on a slab in our DFT code, with a search for lower electronic states, 2 runs (100 to 129 atoms): 297 to 727 s each on 16 vCPUs (AMD EPYC, Intel Xeon).", "searches for saddles and their ends with a learned potential, and not DFT (129 atoms): 22 s on one shared H100.", "rev-vdW-DF2 force constants of an adsorbate by finite differences in our DFT code, 5 runs (129 atoms): 2,317 to 7,213 s each on 16 vCPUs (AMD EPYC, Intel Xeon)."]}